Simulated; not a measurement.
{"formula": "Sc9Mg3O2", "space_group": "P-3m1", "property": "pair of antisites", "of": {"defect": "Mg and Sc on each other's sites", "charge": 0}, "method": {"name": "r²SCAN supercell, relaxed in a fixed cell", "program": "dft", "known_error": "It wasn't checked against measurement; in our tests larger cells changed it by up to 0.52 eV, and may change it by more where the two atoms aren't neighbours or leave their sites."}, "notes": ["Two nearby atoms of unlike elements, from among Mg and Sc, were exchanged in a ferromagnetic supercell of 56 atoms that repeats every 10.1 Å, and all atoms were relaxed in the fixed cell.", "An element's sites are numbered in the order in which the structure lists them."], "caution": "The crystal's structure or ground state is in some doubt; see the notes after the results.", "structure": {"cell": {"a": 6.397, "c": 7.84}, "sites": [["Sc", "3e", 0.5, 0, 0], ["Sc", "6i", 0.1698, 0.8302, 0.3275], ["Mg", "1a", 0, 0, 0], ["Mg", "2d", "1/3", "2/3", 0.6643], ["O", "2d", "1/3", "2/3", 0.1584]], "relaxed_in": "r²SCAN", "starting_structure": "a calculated one from the Alexandria database"}, "values": {"energy_to_exchange_two_nearby_atoms_eV": 0.74}, "ground_state": {"method": "r²SCAN", "program": "dft", "energy_above_hull_meV_per_atom": 36, "magnetic_order": "ferromagnetic", "kind_of_order_is_decided_in_this_method": false}, "notes_on_the_results": {"notes": ["The cheapest pair is Mg2–Sc2 (3.20 Å), whose exchange takes 0.74 eV.", "The mean distance to the atoms that were nearest to each site goes from 3.20 to 3.19 Å with Sc on Mg2's site (11 Sc and 1 Mg) and from 2.25 to 2.40 Å with Mg on Sc2's site (1 O).", "The exchanged atoms' moments: Sc +0.5 μB, against +0.0 on its own site. Each is counted in a sphere whose size follows the atom's shortest bond, so part of a change can come from that. It has a net moment of 4.35 μB.", "A learned potential (PET-OMat) gave DFT its first guesses, and found no other low minimum by pushing the atoms around this pair, leaving aside any in which it goes back. Also relaxed: Mg1–Sc2 (3.18 Å), 0.21 eV higher; Mg2–Sc1 (3.22 Å), 0.43 eV higher; Mg1–Sc1 (3.20 Å), 0.66 eV higher. That comparison is only on the relaxation's coarser k-points.", "The remaining notes are on the crystal's structure and ground state.", "The magnetic order is undecided, since the lowest states are too close to rank with confidence. DFT often gives a metal weak moments that the real one lacks, so this one's may not be real."]}, "run_times": {"this_property": ["The learned potential PET-OMat, relaxations of a supercell with an antisite pair (56 atoms, 4 defect positions): 27 s on 16 vCPUs (AMD EPYC).", "r²SCAN relaxation in a fixed cell, 6 runs (56 atoms, 18 k-points, spin-polarised): from 3.1 min to 6.1 min (both of those: 4 steps) on 16 vCPUs (AMD EPYC), summing to 26 min.", "r²SCAN single point, 10 runs (spin-polarised): from 71 s (14 atoms, 588 k-points) to 17 min (56 atoms, 147 k-points) on 16 vCPUs (AMD EPYC), summing to 40 min.", "r²SCAN single point, 2 runs (14 atoms, 72 k-points, spin-polarised): 60 to 78 s each on 4 vCPUs (AMD EPYC).", "Together these used 18 vCPU-hours.", "Its runs, timed or not, include those on the perfect crystal."]}}